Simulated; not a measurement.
{"formula": "NaCa2ReO6", "space_group": "P2_1/c", "property": "electric field gradients and quadrupole couplings", "method": {"name": "r²SCAN", "program": "dft", "known_error": "In our tests on 74 crystals, 83 quadrupole couplings of various elements lay typically 10% from the measured ones, and within 25% four times in five, though small ones can be far off."}, "notes": ["The gradients are for atoms at rest. Vzz is the tensor's principal value of largest size. A coupling is the size of eQVzz/h, for the isotope's tabulated quadrupole moment Q (Stone, IAEA, INDC(NDS)-0833, 2021). A site's number counts its element's sites in the structure's order. The gradients are calculated with harder PAW data than usual, which can change the gradients at elements other than Re by about a tenth.", "Spin–orbit coupling is left out, which can move the gradients at and beside Re. In our tests it moved some heavy elements' by next to nothing, and Bi's in Bi₂Se₃ by over half.", "The remaining notes are on the crystal's structure and ground state.", "The gap in r²SCAN is typically 20 to 30% too narrow, by our tests."], "caution": "Some of these results are doubtful; see the notes after them.", "values": {"sites": {"Na": {"Vzz_1e21_V_per_m2": -0.59, "asymmetry": 0.58, "isotope": "23Na", "quadrupole_coupling_size_MHz": 1.49, "highest_NQR_line_MHz": 0.787}, "Ca": {"Vzz_1e21_V_per_m2": -2.69, "asymmetry": 0.92, "isotope": "43Ca", "quadrupole_coupling_size_MHz": 2.65, "highest_NQR_line_MHz": 0.516}, "Re": {"Vzz_1e21_V_per_m2": -2.46, "asymmetry": 0.81, "Vzz_axis": "at 42° to its shortest bond (to O)", "isotope": "187Re", "quadrupole_coupling_size_MHz": 115, "highest_NQR_line_MHz": 31.5}, "O1": {"Vzz_1e21_V_per_m2": -1.28, "asymmetry": 0.31, "isotope": "17O", "quadrupole_coupling_size_MHz": 0.792, "highest_NQR_line_MHz": 0.233}, "O2": {"Vzz_1e21_V_per_m2": -1.84, "asymmetry": 0.71, "isotope": "17O", "quadrupole_coupling_size_MHz": 1.14, "highest_NQR_line_MHz": 0.315}, "O3": {"Vzz_1e21_V_per_m2": 1.36, "asymmetry": 0.57, "isotope": "17O", "quadrupole_coupling_size_MHz": 0.842, "highest_NQR_line_MHz": 0.239}}}, "structure": {"cell": {"a": 5.45, "b": 5.799, "c": 9.473, "beta": 123.9}, "sites": [["Na", "2a", 0, 0, 0], ["Ca", "4e", 0.221, 0.0671, 0.7419], ["Re", "2d", 0.5, 0, 0.5], ["O", "4e", 0.1705, 0.1712, 0.4518], ["O", "4e", 0.2669, 0.7311, 0.4255], ["O", "4e", 0.3981, 0.0559, 0.2785]], "relaxed_in": "r²SCAN", "starting_structure": "a calculated one from the Alexandria database"}, "ground_state": {"method": "r²SCAN", "program": "dft", "energy_above_hull_meV_per_atom": 0, "magnetic_order": "none"}, "notes_on_the_results": {"notes": ["By Löwdin's projections, Re's d orbitals hold 4.49 electrons, and dxy + dx²−y² − (dxz + dyz)/2 − dz² is −0.01, with z along the axis of Vzz. These counts move charge from anions to cations, so they compare only between sites with like neighbours, and to about 0.03 electron. A positive imbalance makes Vzz more positive, but uneven p orbitals, which aren't counted, often outweigh it.", "Where the asymmetry is near 1, Vzz's sign and axis say little."]}, "run_times": {"this_property": ["r²SCAN single point with electric field gradients (20 atoms, 160 k-points, 800 eV cutoff): 30 s on 16 vCPUs (Intel Xeon).", "r²SCAN single point (20 atoms, 160 k-points): 16 s on 16 vCPUs (Intel Xeon).", "Together these used 12 vCPU-minutes."]}}